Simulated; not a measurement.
{"formula": "Ti2NbAlB8", "space_group": "P6/mmm", "property": "orbital make-up of the electronic states", "method": {"name": "r²SCAN, with Löwdin's projections of the states", "program": "our DFT code", "known_error": "In our tests on 61 crystals, our DFT code and VASP agreed within 0.05 eV on a centre and 1 point on a share nine times in ten, but another choice of orbitals often changes a share by 10 to 60% of itself, and typically moves a centre by 0.1 eV, or by 0.3 for an early metal's d and 0.7 for a metal's p."}, "notes": ["Our DFT code projects the states on free atoms' orbitals, made orthogonal by Löwdin's method, and our own script averages over energy, so counts and shares are approximate.", "A shell's centre is the mean energy of the middle 80% of its filled states, over all its element's atoms, and its marks are the means around their 10% and 90% points. Its count includes its share of the bonds, so a formally empty shell has one too.", "Energies are from the Fermi level, and states are counted down to −17 eV. A shell may have gaps between its marks, so its centre is a mean and needn't be a level. Weight in a distant band can pull a mark far out, and the centre too.", "Densities of states are of both spins, and are converged to about 5%, except beside narrow peaks and in dips. Those at the Fermi level are averaged over about 0.1 eV, so beside a steep edge they take in its tail.", "The rest of the states lies in shells that aren't named, such as most elements' outer s, or in no orbital, as between the atoms. Most metals' empty p shells aren't projected on, so their neighbours' counts and shares take in part of that weight."], "values": {"filled_shells": {"Ti 3d": {"electrons_per_atom": 2.9, "centre_eV": -3.34, "lower_mark_eV": -8.2, "upper_mark_eV": -0.6}, "Nb 4d": {"electrons_per_atom": 4.1, "centre_eV": -4.52, "lower_mark_eV": -9.9, "upper_mark_eV": -1.2}, "Al 3p": {"electrons_per_atom": 1.4, "centre_eV": -8.45, "lower_mark_eV": -13.6, "upper_mark_eV": -2.9}, "B 2p": {"electrons_per_atom": 2.6, "centre_eV": -5.67, "lower_mark_eV": -10.6, "upper_mark_eV": -2.4}}, "states_at_the_fermi_level_per_eV_per_atom": 0.22, "mean_states_per_eV_per_atom_in_ranges_from_the_fermi_level": {"−1.5 to 0 eV": 0.16, "−0.3 to 0 eV": 0.17, "0 to 0.3 eV": 0.23, "0 to 1.5 eV": 0.33}, "shares_at_the_fermi_level_percent": {"Ti 3d": 49, "Nb 4d": 24, "B 2p": 21, "Al 3p": 1, "the rest": 5}, "states_at_the_fermi_level_per_eV_per_atom_of_its_element": {"Ti 3d": 0.65, "Nb 4d": 0.65, "Al 3p": 0.02, "B 2p": 0.07}}, "structure": {"cell": {"a": 3.03, "c": 13.137}, "sites": [["Ti", "2e", 0, 0, 0.2478], ["Nb", "1a", 0, 0, 0], ["Al", "1b", 0, 0, 0.5], ["B", "4h", "1/3", "2/3", 0.1296], ["B", "4h", "1/3", "2/3", 0.377]], "relaxed_in": "r²SCAN", "starting_structure": "a calculated one, made by putting other elements into a structure from the Materials Project or the Crystallography Open Database and relaxing it with the learned potential PET-OMat"}, "ground_state": {"method": "r²SCAN", "program": "our DFT code", "energy_above_hull_meV_per_atom": 34, "magnetic_order": "none"}, "notes_on_the_results": {"notes": ["Within 1.5 eV of the Fermi level the density of states, per eV and atom and averaged over about 0.1 eV, is highest (0.49) at +1.40 eV. Within 1.5 eV of the Fermi level it is lowest (0.12) at −0.40 eV."]}, "run_times": {"this_property": ["Our DFT code, r²SCAN single point with density of states (12 atoms, 507 k-points, 3,125-point k-mesh for the density of states): 8 s on 16 vCPUs (AMD EPYC)."]}}